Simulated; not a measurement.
{"formula": "K4Er(P3O9)2Cl·3H2O", "space_group": "P6_3/m", "property": "orbital make-up of the electronic states", "method": {"name": "r²SCAN, with Löwdin's projections of the states", "program": "our DFT code", "known_error": "In our tests on 61 crystals, our DFT code and VASP agreed within 0.05 eV on a centre and 1 point on a share nine times in ten, but another choice of orbitals often changes a share by 10 to 60% of itself, and typically moves a centre by 0.1 eV, or by 0.3 for an early metal's d and 0.7 for a metal's p."}, "notes": ["Our DFT code projects the states on free atoms' orbitals, made orthogonal by Löwdin's method, and our own script averages over energy, so counts and shares are approximate.", "A shell's centre is the mean energy of the middle 80% of its filled states, over all its element's atoms, and its marks are the means around their 10% and 90% points. Its count includes its share of the bonds, so a formally empty shell has one too.", "What a shell has below the lowest energy that is counted, as in the 2s bands of N, O and F, is left out, so its count can be short.", "Energies are from the valence-band top, and states are counted down to −12 eV, or −17 for K 3p. A shell may have gaps between its marks, so its centre is a mean and needn't be a level. Weight in a distant band can pull a mark far out, and the centre too.", "The shares of the highest filled and the lowest empty state are means over any states that are degenerate with them. Those within 0.3 eV can differ, since a flatter band nearby can outweigh that state.", "The d shell of Er is wide enough to take in part of the neighbours' states, so its weight in the filled states can be too high.", "The remaining notes are on the crystal's structure and ground state.", "Er is calculated as trivalent, with its 4f electrons held in the core, so their moment and levels are left out. Its PAW file is pslibrary's, regenerated with an added f projector that was set by agreement with VASP.", "The gap in r²SCAN is usually too narrow, but the 4f levels that are left out, above all Pr's and Tb's, can really lie inside a wide gap, and make the real one narrower still."], "caution": "Some of these results are doubtful; see the notes after them.", "structure": {"cell": {"a": 9.869, "c": 12.129}, "sites": [["K", "2b", 0, 0, 0], ["K", "6h", 0.3273, 0.0506, 0.25], ["Er", "2c", "1/3", "2/3", 0.25], ["H", "12i", 0.0233, 0.6343, 0.1857], ["P", "12i", 0.197, 0.481, 0.5086], ["O", "6h", 0.0554, 0.5978, 0.25], ["O", "12i", 0.0954, 0.3406, 0.5748], ["O", "12i", 0.1713, 0.6237, 0.5493], ["O", "12i", 0.1922, 0.4771, 0.1145], ["Cl", "2a", 0, 0, 0.25]], "relaxed_in": "r²SCAN", "starting_structure": "a calculated one from the Materials Project"}, "values": {"filled_shells": {"K 3p": {"electrons_per_atom": 6.0, "centre_eV": -10.98, "lower_mark_eV": -11.1, "upper_mark_eV": -10.8}, "Er 5d": {"electrons_per_atom": 1.1, "centre_eV": -3.93, "lower_mark_eV": -6.3, "upper_mark_eV": -1.4}, "H 1s": {"electrons_per_atom": 0.4, "centre_eV": -6.76, "lower_mark_eV": -7.4, "upper_mark_eV": -4.0}, "P 3p": {"electrons_per_atom": 1.2, "centre_eV": -5.89, "lower_mark_eV": -9.9, "upper_mark_eV": -2.2}, "O 2p": {"electrons_per_atom": 5.0, "centre_eV": -3.27, "lower_mark_eV": -7.5, "upper_mark_eV": -1.2}, "Cl 3p": {"electrons_per_atom": 5.8, "centre_eV": -0.14, "lower_mark_eV": -0.3, "upper_mark_eV": -0.1}}, "shares_within_0.3_eV_of_the_valence_band_top_percent": {"Cl 3p": 95, "O 2p": 1, "the rest": 3}, "shares_within_0.3_eV_of_the_conduction_band_bottom_percent": {"O 2p": 4, "H 1s": 3, "P 3p": 1, "the rest": 92}, "shares_of_the_highest_filled_state_percent": {"Cl 3p": 97, "O 2p": 1, "the rest": 2}, "shares_of_the_lowest_empty_state_percent": {"H 1s": 3, "O 2p": 3, "the rest": 94}}, "ground_state": {"method": "r²SCAN", "program": "our DFT code", "energy_above_hull_meV_per_atom": 23, "magnetic_order_without_4f_moments": "none"}, "notes_on_the_results": {"notes": ["The highest energy at which K 3p holds most of the states is −10.62 eV, and the next band begins 0.35 eV above that.", "The rest of the states lies in shells that aren't named, such as most elements' outer s, or in no orbital, as between the atoms. At the conduction-band bottom it is so large that the named shells are a poor description. Most metals' empty p shells aren't projected on, so their neighbours' counts and shares take in part of that weight."]}, "run_times": {"this_property": ["Our DFT code, r²SCAN single point with density of states (78 atoms, 3×3×3 k-mesh, 245-point k-mesh for the density of states): 2.4 min on 16 vCPUs (AMD EPYC)."]}}